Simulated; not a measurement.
{"formula": "BiSbO4", "space_group": "C2/c", "property": "refractive index and optical absorption", "method": {"name": "r²SCAN by independent particles, moved to HSE06's gap, without excitons, local fields, phonons or spin–orbit coupling", "program": "dft", "known_error": "In our tests on 54 crystals with direct gaps over 1.2 eV, it missed the refractive index measured below the gap by 3% on average, while Abbe numbers were about a quarter too high, and absorption near the edge was often only half the measured."}, "notes": ["If p, d or f levels of Bi and Sb form a band edge, spin–orbit coupling mixes them, which can shrink the spread between polarisations.", "The onsets share the error of HSE06's gap. In our tests on 56 compounds of Tl, Pb or Bi, HSE06 without spin–orbit coupling missed the measured gap by 0.5 eV on average, and was usually too wide.", "Coordinates of k are in the reciprocal axes of the conventional cell.", "The remaining notes are on the crystal's structure and ground state.", "A crystal with this formula and space group has been made, but this one began from another, predicted structure, and needn't have the same arrangement of atoms.", "With spin–orbit coupling a gap in r²SCAN is usually too narrow, so it needn't be nearer the real one than the gap without."], "caution": "Some of these results are doubtful; see the notes after them.", "values": {"refractive_index_at_long_wavelengths": 2.19, "electronic_permittivity": 4.78, "refractive_index_at_589_nm": 2.26, "refractive_index_at_589_nm_by_polarisation": {"along b": 2.22, "at 7° from c": 2.24, "nearly perpendicular to the bc plane": 2.31}, "birefringence_at_long_wavelengths": 0.076, "birefringence_at_589_nm": 0.09, "abbe_number": 23, "onset_of_direct_absorption_at_1_per_μm_eV": 3.73, "onset_above_band_gap_eV": 0.05, "onset_of_direct_absorption_at_10_per_μm_eV": 4.33, "direct_absorption_at_589_nm_per_μm": 0, "efficiency_of_an_ideal_solar_cell_0.5_μm_thick_by_direct_absorption_percent": 0.4}, "structure": {"cell": {"a": 7.124, "b": 11.054, "c": 5.034, "beta": 125.39}, "sites": [["Bi", "4e", 0, 0.1526, 0.25], ["Sb", "4e", 0, 0.5849, 0.25], ["O", "8f", 0.152, 0.2899, 0.6612], ["O", "8f", 0.2064, 0.462, 0.2172]], "relaxed_in": "r²SCAN", "starting_structure": "a calculated one from the Alexandria database"}, "ground_state": {"method": "r²SCAN", "program": "dft", "energy_above_hull_meV_per_atom": 61, "magnetic_order": "none"}, "notes_on_the_results": {"notes": ["Every transition is moved up by 0.75 eV, which makes the least direct gap 3.72 eV, as in HSE06. The band gap in HSE06 is 3.69 eV, and without phonons nothing is absorbed between the two.", "The transition across r²SCAN's least direct gap, at a point near k = (0.43, 0, 0.14), is allowed: its Kane energy 2|p|²/m is 1.73 eV, as a mean over polarisations.", "Some polarisation reaches 1 per μm at 3.72 eV, and at 4.28 eV all of them do, a spread of 0.56 eV. The first polarisation lies nearly perpendicular to the bc plane and the last at 3° from c, 87° apart.", "Up to 11 eV, the mean ε₂, smoothed by 0.1 eV, has peaks of 5.2 at 5.9 eV, 6.0 at 7.4 eV and 5.8 at 8.5 eV.", "Spin–orbit coupling, which is left out, narrows the least direct gap by 0.23 eV, and may move the onsets by as much.", "The remaining notes are on the crystal's structure and ground state.", "The crystal lies 61 meV per atom above another structure of this formula, a measured one (COD 1558107) in space group C2/c too but with its atoms arranged differently.", "Without spin–orbit coupling, a wide gap in r²SCAN of an oxide of Bi is typically within about 10% of the measured edge of absorption."]}, "run_times": {"this_property": ["HSE06 single point with band energies (12 atoms, 60 k-points, bands at 8 k-points): 25 s on 16 vCPUs (AMD EPYC).", "r²SCAN single point with independent-particle optics, 2 runs (12 atoms, 120 k-points): 14 s (1 k-point for the optics, 20 empty bands) and 3.2 min (36 empty bands, k·p interpolation between the k-points) on 4 vCPUs (AMD EPYC).", "Together these used 21 vCPU-minutes."]}}